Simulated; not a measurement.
{"formula": "Co4SnS8", "space_group": "F-43m", "property": "dielectric response", "method": {"name": "r²SCAN perturbation theory, at 0 K", "program": "dft", "known_error": "In our tests against measurements, in r²SCAN, electronic permittivities over 5, in transition metals' compounds, were typically 16% too high (12 crystals), and static ones under 20 in those compounds were 13% off (10, mostly measured at room temperature)."}, "notes": ["In our tests on crystals that have gaps under 1.5 eV and no Pb or Bi, the electronic permittivity was up to 40% off.", "The indices and the reflectance, at normal incidence, hold well below the gap and above the vibrations, and the polarisability is by Clausius and Mossotti's relation.", "Tensors have x along a and y in the plane of a and b, and a Born tensor is that of the atom at its site's listed position, with a row for each direction of the field. An element's sites are numbered in the structure's order.", "The listed frequencies are harmonic, at Γ and transverse, with each degenerate set given once. Stability away from Γ wasn't calculated.", "The static permittivity is for a cell that keeps its shape, so it leaves out any part from a piezoelectric strain.", "The values leave out spin–orbit coupling."], "caution": "Some of these results are doubtful; see the notes after them.", "values": {"static_permittivity": 14.1, "electronic_permittivity": 13.4, "ionic_permittivity": 0.72, "refractive_index": 3.65, "principal_refractive_indices": [3.655, 3.655, 3.655], "birefringence": 0.0, "reflectance_below_the_gap": 0.325, "electronic_polarisability_Å3_per_formula_unit": 44.4, "static_permittivity_tensor": [[14.1, 0, 0], [0, 14.1, 0], [0, 0, 14.1]], "electronic_permittivity_tensor": [[13.4, 0, 0], [0, 13.4, 0], [0, 0, 13.4]], "born_charges_e": [{"site": "Co", "mean": 0.54, "tensor": [[0.54, 0.63, 0.63], [0.63, 0.54, 0.63], [0.63, 0.63, 0.54]]}, {"site": "Sn", "mean": 2.65}, {"site": "S1", "mean": -1.0, "tensor": [[-1.0, 0.01, 0.01], [0.01, -1.0, 0.01], [0.01, 0.01, -1.0]]}, {"site": "S2", "mean": -0.2, "tensor": [[-0.2, 0.29, 0.29], [0.29, -0.2, 0.29], [0.29, 0.29, -0.2]]}], "infrared_active_frequencies_cm-1": [119, 218, 299, 340, 360, 385], "permittivity_that_each_adds": [0.18, 0.0, 0.35, 0.04, 0.02, 0.13], "other_optical_frequencies_cm-1": [149, 225, 238, 266, 315, 335, 338, 344, 415], "highest_polar_longitudinal_frequency_cm-1": 387}, "structure": {"cell": {"a": 9.742}, "sites": [["Co", "16e", 0.3808, 0.3808, 0.3808], ["Sn", "4a", 0, 0, 0], ["S", "16e", 0.1429, 0.1429, 0.1429], ["S", "16e", 0.6075, 0.6075, 0.6075]], "relaxed_in": "r²SCAN", "starting_structure": "a calculated one from the Alexandria database"}, "ground_state": {"method": "r²SCAN", "program": "dft", "energy_above_hull_meV_per_atom": 48, "magnetic_order": "none"}, "notes_on_the_results": {"notes": ["The k-mesh may be coarse for the vibrations. It wasn't refined further, since a small error in their forces would change the static permittivity by under 4%.", "The least direct gap is only 0.89 eV in r²SCAN, whose gaps are usually too narrow, so the electronic permittivity and the figures that grow with it may be too large. In our tests r²SCAN's ε∞ was 7% above measurement in GaAs, but 29% in Cu₂O, whose band edge has d states.", "Of the 0.72 that the ions add to the mean permittivity, 0.35 comes from the vibration at 299 cm⁻¹ (kinetic energy 76% S and 20% Co), 0.18 from that at 119 cm⁻¹ (63% Sn, 22% S and 15% Co) and 0.13 from that at 385 cm⁻¹ (80% S and 12% Co). The polar vibrations' mean frequency, weighted by what each adds and taken over inverse squares, is 200 cm⁻¹.", "The lowest optical vibration's kinetic energy is 63% Sn, 22% S and 15% Co, and the highest one's 95% S.", "The remaining notes are on the crystal's structure and ground state.", "At its size, the gap in r²SCAN is typically 20 to 40% too narrow, by our tests, and can be under half the real one."]}, "run_times": {"this_property": ["r²SCAN DFPT Γ-point phonons, permittivity and Born charges with their ground state (13 atoms, 5×5×5 k-mesh, further k-points of its own for the field's response): 40 s on 16 vCPUs (AMD EPYC)."]}}